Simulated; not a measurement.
{"formula": "Ni2GaGe", "space_group": "P2_1", "property": "Bader charges", "method": {"name": "r²SCAN, with Bader's analysis of the density", "program": "our DFT code", "known_error": "In our tests on over 100 crystals, our DFT code's and VASP's mean charges of an element differed by 0.01 e in the median, and by about 0.3 e at most, in perchlorates, where our DFT code's match a calculation with all the electrons."}, "notes": ["A Bader charge is not an oxidation state: in a salt it's usually smaller, and in an alloy it also counts how the atoms share the space.", "Our own script averages the atoms' charges, and gives any maximum of the density on a bond between two like atoms of a non-metal or metalloid to those atoms.", "Electrons between the atoms, as in an electride, count as an atom's unless the density has a maximum there."], "structure": {"cell": {"a": 4.613, "b": 4.629, "c": 4.64, "beta": 91.53}, "sites": [["Ni", "2a", 0.1044, 0, 0.1481], ["Ni", "2a", 0.3879, 0.7817, 0.6359], ["Ga", "2a", 0.41, 0.2956, 0.8489], ["Ge", "2a", 0.0969, 0.4828, 0.3372]], "relaxed_in": "r²SCAN", "starting_structure": "a calculated one, made by putting other elements into a structure from the Materials Project or the Crystallography Open Database and relaxing it with the learned potential PET-OMat"}, "values": {"mean_charges_e": {"Ni": -0.2, "Ga": 0.35, "Ge": 0.05}, "mean_basin_volumes_Å3": {"Ni": 11.8, "Ga": 12.1, "Ge": 13.8}}, "ground_state": {"method": "r²SCAN", "program": "our DFT code", "energy_above_hull_meV_per_atom": 61, "magnetic_order": "none"}, "run_times": {"this_property": ["Our DFT code, r²SCAN single point with Bader charges (8 atoms, 896 k-points): 31 s on 16 vCPUs (AMD EPYC)."]}}